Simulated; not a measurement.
{"formula": "SiC", "space_group": "R3m", "property": "surface energy and band edges", "of": {"face": "(0 1 -1 2)", "terminations": ["C (out of Si3C3), with SiC (out of Si5C5) at 0.38 Å, Si2C2 (out of Si3C3) at 1.06 Å, half a plane of Si2C2 at 1.37 Å and Si2C2 at 1.87 Å beneath it as cut", "half a plane of Si2C2, with SiC (out of Si3C3) at 0.42 Å, Si4C4 (out of Si5C5) at 0.95 Å, Si3C2 (out of Si3C3) at 1.53 Å and Si2C2 at 1.91 Å beneath it as cut"]}, "method": {"name": "r²SCAN on a slab, with HSE06 for the band edges that are marked so", "program": "dft", "known_error": "In our tests on ten faces, ionisation energies were on average 0.4 eV off in HSE06 and 0.8 in r²SCAN, and up to 1.1 and 1.7 too low (MgO), and seven faces' affinities 0.3 and 0.4 eV off on average, and up to 0.9 and 1.2; the surface energy is untested."}, "notes": ["The band edges given are the crystal's own.", "Broken Si–C bonds may be left dangling, and a face that rebonds can have a far lower energy and other band edges.", "The surface stress is rough: in our test on one face of a metal, it went from 0.8 to 1.9 N/m with the mesh and the thickness.", "The cut isn't flat, but goes round some atoms.", "The cut breaks 13.6 Si–C (1.88 to 1.89 Å) bonds per nm², for the two new faces together.", "The slab's two sides differ, so its energy and stress are their means, and any pair of numbers is in the order of the terminations.", "The slab is bare and stoichiometric. A learned potential (PET-OMat) chose its cut and starting positions, from which r²SCAN relaxed it, with its middle held. A reconstruction may have been missed.", "The remaining notes are on the crystal's structure and ground state.", "The gap in r²SCAN is typically 20 to 30% too narrow, by our tests."], "caution": "Some of these results are doubtful; see the notes after them.", "values": {"mean_surface_energy_J_per_m2": 3.5, "ionisation_energy_eV": [5.99, 5.88], "electron_affinity_eV": [3.58, 3.47], "ionisation_energy_hse06_eV": [6.29, 6.22], "electron_affinity_hse06_eV": [3.35, 3.29], "work_function_eV": [4.91, 4.8], "mean_tensile_surface_stress_averaged_over_directions_N_per_m": 0.1, "outer_atoms_move_out_from_slab_middle_A": [{"C": -0.73}, {"Si": -0.2, "C": -0.21}]}, "measured": ["Measured on SiC (phase not stated): electron affinity 4 eV.", "Measured on SiC (6H, P63mc): electron affinity 3.8 eV.", "Measured on SiC (4H, P63mc): electron affinity 3.2 eV.", "Measured on SiC (4H, P63mc): electron affinity 3.17 eV.", "Measured on SiC (cubic, F-43m): ionisation energy 7 eV (photoemission threshold).", "Measured on SiC (phase not stated): ionisation energy 6.5 eV (approximate value).", "Measured on SiC (phase not stated): ionisation energy 6.46 eV (p-type; sum of electron affinity and band gap).", "Measured on SiC (phase not stated): mean surface energy 2.8 J/m² (ceramic).", "Measured on SiC (hexagonal, P63mc): mean surface energy 3 J/m².", "Measured on SiC (hexagonal (listed as wurtzite), P63mc): work function 4.4 eV.", "Measured on SiC (phase not stated): work function 3.5 eV (apparent (Richardson) work function, thermionic emission).", "Measured on SiC (phase not stated): work function 4.4 eV.", "Measured on SiC (phase not stated): work function 3.5 eV (effective Richardson value, thermionic emission)."], "structure": {"cell": {"a": 3.078, "c": 128.457}, "sites": [["Si", "3a", 0, 0, 0], ["Si", "3a", 0, 0, 0.0392], ["Si", "3a", 0, 0, 0.0784], ["Si", "3a", 0, 0, 0.1177], ["Si", "3a", 0, 0, 0.1569], ["Si", "3a", 0, 0, 0.1961], ["Si", "3a", 0, 0, 0.2353], ["Si", "3a", 0, 0, 0.2745], ["Si", "3a", 0, 0, 0.3138], ["Si", "3a", 0, 0, 0.3922], ["Si", "3a", 0, 0, 0.4706], ["Si", "3a", 0, 0, 0.549], ["Si", "3a", 0, 0, 0.6275], ["Si", "3a", 0, 0, 0.6863], ["Si", "3a", 0, 0, 0.7647], ["Si", "3a", 0, 0, 0.8432], ["Si", "3a", 0, 0, 0.9216], ["C", "3a", 0, 0, 0.0147], ["C", "3a", 0, 0, 0.0539], ["C", "3a", 0, 0, 0.0931], ["C", "3a", 0, 0, 0.1324], ["C", "3a", 0, 0, 0.1716], ["C", "3a", 0, 0, 0.2108], ["C", "3a", 0, 0, 0.25], ["C", "3a", 0, 0, 0.2892], ["C", "3a", 0, 0, 0.3285], ["C", "3a", 0, 0, 0.4069], ["C", "3a", 0, 0, 0.4854], ["C", "3a", 0, 0, 0.5638], ["C", "3a", 0, 0, 0.6422], ["C", "3a", 0, 0, 0.701], ["C", "3a", 0, 0, 0.7795], ["C", "3a", 0, 0, 0.8579], ["C", "3a", 0, 0, 0.9363]], "relaxed_in": "r²SCAN", "starting_structure": "a measured one from the Crystallography Open Database", "slab": {"atoms": 204, "thickness_A": 16.0, "surface_cell": {"a": 3.08, "b": 42.86, "gamma": 90.0}}}, "ground_state": {"method": "r²SCAN", "program": "dft", "energy_above_hull_meV_per_atom": 0, "magnetic_order": "none"}, "notes_on_the_results": {"notes": ["The slab has no gap, because its faces have states of their own or charge passes between them. Moments or a larger reconstruction could open a gap and lower the energy.", "HSE06 was run on a mesh that is coarse for a slab with no gap, so its band edges are less sure.", "Another cut of this face gives 3.33 J/m², as the mean of its two sides."]}, "run_times": {"this_property": ["The learned potential PET-OMat, first guess at the structure, which DFT may not use (34 atoms): 12 s on 4 vCPUs (AMD EPYC).", "The learned potential PET-OMat, screening and relaxations of candidate slabs, 7 runs: from 7 s (at most 128 atoms) to 7.6 min (at most 200 atoms, 10 faces) on 16 vCPUs (AMD EPYC), summing to 15 min.", "r²SCAN single point, 27 runs: from 15 s (68 atoms, 49 k-points, cell with vacuum) to 10 min (204 atoms, 36 k-points, cell with vacuum) on 16 vCPUs (AMD EPYC), summing to 1.8 h.", "r²SCAN single point, 4 runs (34 atoms): from 21 s (49 k-points) to 46 s (70 k-points) on 4 vCPUs (AMD EPYC), summing to 2.4 min.", "r²SCAN relaxation in a fixed cell, 9 runs (cell with vacuum): from 81 s (136 atoms, 6 k-points, 7 steps) to 5.1 min (204 atoms, 12 k-points, 7 steps) on 16 vCPUs (AMD EPYC), summing to 26 min.", "HSE06 single point with band energies (34 atoms, 64 k-points, bands at 1 k-point): 60 s on 16 vCPUs (AMD EPYC).", "r²SCAN single point with band energies, 2 runs (34 atoms, bands at 1 k-point): 14 s (49 k-points) and 15 s (64 k-points) on 4 vCPUs (AMD EPYC).", "HSE06 single point, 3 runs (136 atoms, 7 k-points, cell with vacuum): 8.4 to 13 min each on 16 vCPUs (AMD EPYC), summing to 33 min.", "Together these used 49 vCPU-hours.", "These runs were for 7 cuts of its faces together."]}}